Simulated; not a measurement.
{"formula": "Ag2AlSnSe4", "space_group": "I-4", "property": "electric field gradients and quadrupole couplings", "method": {"name": "r²SCAN+rVV10", "program": "dft", "known_error": "In our tests on 74 crystals, none a known magnet or with a U, 83 quadrupole couplings lay typically 10% from the measured ones, but small ones can be far off, and in four salts with nearly degenerate d orbitals Fe's Mössbauer splittings were mostly 1.6 to 3 times too large."}, "notes": ["The gradients are for atoms at rest. Vzz is the tensor's principal value of largest size. A coupling is the size of eQVzz/h, for the isotope's tabulated quadrupole moment Q (Stone, IAEA, INDC(NDS)-0833, 2021). A site's number counts its element's sites in the structure's order.", "Spin–orbit coupling is left out, which can move the gradients at and beside Sn. In our tests it moved some heavy elements' by next to nothing, and Bi's in Bi₂Se₃ by over half.", "The gradients are those of the magnetic state, whose order, uneven filling of the orbitals or slight distortion can give a site a gradient or an asymmetry that the structure's symmetry forbids. Where it makes a site's atoms differ, the largest is given. An NQR line leaves out the hyperfine field of that order, which would split it."], "caution": "Some of these results are doubtful; see the notes after them.", "values": {"sites": {"Ag1": {"Vzz_1e21_V_per_m2": 4.82, "asymmetry": 0.0}, "Ag2": {"Vzz_1e21_V_per_m2": -0.52, "asymmetry": 0.0}, "Al": {"Vzz_1e21_V_per_m2": 0.26, "asymmetry": 0.0, "Vzz_axis": "along c", "isotope": "27Al", "quadrupole_coupling_size_MHz": 0.928, "highest_NQR_line_MHz": 0.278}, "Sn": {"Vzz_1e21_V_per_m2": -1.98, "asymmetry": 0.0}, "Se": {"Vzz_1e21_V_per_m2": 13.0, "asymmetry": 0.96}}}, "structure": {"cell": {"a": 6.056, "c": 11.731}, "sites": [["Ag", "2a", 0, 0, 0], ["Ag", "2c", 0, 0.5, 0.25], ["Al", "2b", 0, 0, 0.5], ["Sn", "2d", 0, 0.5, 0.75], ["Se", "8g", 0.225, 0.2389, 0.3858]], "relaxed_in": "r²SCAN+rVV10", "starting_structure": "a calculated one from the Alexandria database"}, "ground_state": {"method": "r²SCAN+rVV10", "program": "dft", "energy_above_hull_meV_per_atom": 106, "magnetic_order": "ferromagnetic", "kind_of_order_is_decided_in_this_method": false}, "notes_on_the_results": {"notes": ["By Löwdin's projections, Al's p orbital along the axis of Vzz holds 0.55 electrons, and the two across it 0.56 each on average. These counts move charge from anions to cations, so they compare only between sites with like neighbours, and to about 0.03 electron. In our tests an imbalance of under 0.2 electron followed the gradient poorly.", "At Ag1, Ag2, Sn and Se, a coarser mesh of k-points may change the gradient by up to a quarter, or by 0.04 × 10²¹ V/m² where it is small.", "Where the asymmetry is near 1, Vzz's sign and axis say little.", "The remaining notes are on the crystal's structure and ground state.", "The magnetic order is undecided, since no order with opposed spins was tried. DFT often gives a metal weak moments that the real one lacks, so this one's may not be real."]}, "run_times": {"this_property": ["r²SCAN+rVV10 single point with electric field gradients, 2 runs (8 atoms, spin-polarised): 79 s (864 k-points) and 2.4 min (2,000 k-points) on 16 vCPUs (AMD EPYC).", "r²SCAN+rVV10 single point (8 atoms, 432 k-points, spin-polarised): 55 s on 16 vCPUs (AMD EPYC).", "Together these used 75 vCPU-minutes."]}}